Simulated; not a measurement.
{"material": "CuZn(110) on Ti-ended Ti₅Si₃(10−11) (Mn₅Si₃ structure)", "family": "metal films on silicides and a germanide", "design": {"metal": "CuZn(110)", "substrate": "Ti5Si3(10-11):Ti"}, "interface": "CuZn(110) on Ti-ended Ti₅Si₃(10−11) (Mn₅Si₃ structure)", "metal_structure": "caesium chloride", "model": "A clean film on a clean face, at 0 K. It is strained to a common cell with at least six of its atoms to a layer, and never to a smaller one or a multiple of that, even where the two lattices match, so it usually meets the face at many different sites. The work of adhesion is the work to part them, or twice the metal's surface energy if that is less. The contact angle follows from it by the Young–Dupré equation.", "method": "r²SCAN+rVV10 with PAW at 450 eV, in the DFT code. The learned potential PET-MAD searched for the face's reconstruction and the film's placing, and DFT relaxed the lowest that it found, with the ceramic's lower half held and the film's outer layers rigid. There is no dipole correction. Each material's crystal and surface energy, and an insulator's band edges, were calculated once beforehand, and aren't among this design's timed runs.", "check_against_measurements": {"summary": "No measurement of wetting was found for these crystals, so the values are unchecked. On insulating oxides and halides, the same method's changes were 0.73 J/m² off, against 0.84 for predicting none.", "properties": {}}, "warnings": ["This face's ending names its highest atoms, or an ionic crystal's highest cation, which needn't make up its whole outer plane.", "The film is perfectly ordered, and none of its elements is let gather at a face. Its contact angle is only formal."], "caution": "Some of these results are doubtful; see the notes after them.", "work_of_adhesion_J_per_m2": 3.16, "work_to_part_J_per_m2": 3.16, "work_to_part_before_sides_relax_J_per_m2": 3.8, "work_to_part_by_PET_MAD_J_per_m2": 2.79, "given_back_as_sides_relax_J_per_m2": {"film": 0.46, "ceramic": 0.17}, "contact_angle_degrees": 16, "metal_surface_energy_J_per_m2": 1.61, "ceramic_surface_energy_mean_of_both_faces_J_per_m2": 2.6, "first_layer_above_highest_ceramic_atom_angstrom": 1.25, "first_layer_to_nearest_ceramic_atom": {"Cu–Ti": {"least_angstrom": 2.46, "mean_angstrom": 2.62, "film_atoms": 10, "film_atoms_near_the_least": 9, "near_means_within_angstrom": 0.35}, "Cu–Si": {"least_angstrom": 2.31, "mean_angstrom": 3.18, "film_atoms": 10, "film_atoms_near_the_least": 4, "near_means_within_angstrom": 0.35}, "Zn–Ti": {"least_angstrom": 2.65, "mean_angstrom": 2.76, "film_atoms": 10, "film_atoms_near_the_least": 10, "near_means_within_angstrom": 0.35}, "Zn–Si": {"least_angstrom": 2.37, "mean_angstrom": 2.96, "film_atoms": 10, "film_atoms_near_the_least": 5, "near_means_within_angstrom": 0.35}}, "in_the_top_angstrom_of_a_cell_of_the_bare_face": "5 Ti and 2 Si", "area_angstrom2": 122.1, "film_principal_strains": [0.0587, -0.0348], "angle_as_laid_between_film_shortest_in_plane_bond_and_face_shortest_repeat_degrees": 50.8, "k_mesh": [3, 2, 1], "crystals": ["Ti₅Si₃ is indexed in P63/mcm, with a = 7.432 Å, c = 5.100 Å, as DFT relaxed it. It started from the Crystallography Open Database's entry 1541130, which PET-MAD relaxed first.", "CuZn is indexed in Pm-3m, with a = 2.906 Å, as DFT relaxed it. It started from the Crystallography Open Database's entry 9008814, which PET-MAD relaxed first."], "structure_relaxed_by_PET_MAD": {"cell_angstrom": [[5.95, 6.771, 0.0], [-12.077, 6.771, 0.0], [0.0, 0.0, 30.011]], "elements": ["Ti", "Ti", "Ti", "Ti", "Si", "Si", "Ti", "Ti", "Ti", "Ti", "Si", "Si", "Ti", "Ti", "Si", "Si", "Ti", "Ti", "Ti", "Ti", "Si", "Si", "Ti", "Ti", "Ti", "Ti", "Si", "Si", "Ti", "Ti", "Si", "Si", "Ti", "Ti", "Ti", "Ti", "Si", "Si", "Ti", "Ti", "Ti", "Ti", "Si", "Si", "Ti", "Ti", "Si", "Si", "Ti", "Ti", "Ti", "Ti", "Si", "Si", "Ti", "Ti", "Ti", "Ti", "Si", "Si", "Ti", "Ti", "Si", "Si", "Ti", "Ti", "Ti", "Ti", "Si", "Si", "Ti", "Ti", "Ti", "Ti", "Si", "Si", "Ti", "Ti", "Si", "Si", "Ti", "Ti", "Ti", "Ti", "Si", "Si", "Ti", "Ti", "Ti", "Ti", "Si", "Si", "Ti", "Ti", "Si", "Si", "Zn", "Zn", "Zn", "Zn", "Zn", "Zn", "Zn", "Zn", "Zn", "Zn", "Cu", "Cu", "Cu", "Cu", "Cu", "Cu", "Cu", "Cu", "Cu", "Cu", "Zn", "Zn", "Zn", "Zn", "Zn", "Zn", "Zn", "Zn", "Zn", "Zn", "Cu", "Cu", "Cu", "Cu", "Cu", "Cu", "Cu", "Cu", "Cu", "Cu", "Zn", "Zn", "Zn", "Zn", "Zn", "Zn", "Zn", "Zn", "Zn", "Zn", "Cu", "Cu", "Cu", "Cu", "Cu", "Cu", "Cu", "Cu", "Cu", "Cu", "Zn", "Zn", "Zn", "Zn", "Zn", "Zn", "Zn", "Zn", "Zn", "Zn", "Cu", "Cu", "Cu", "Cu", "Cu", "Cu", "Cu", "Cu", "Cu", "Cu"], "positions_angstrom": [[-6.599, 4.236, 16.732], [2.25, 4.028, 16.907], [-1.781, 4.018, 16.239], [-4.87, 10.784, 16.38], [-6.889, 6.649, 16.044], [2.186, 6.537, 16.301], [-4.243, 6.176, 16.358], [4.795, 6.109, 16.302], [-2.777, 8.871, 15.826], [0.184, 2.115, 15.773], [-10.757, 6.49, 15.875], [-1.77, 6.492, 15.663], [0.23, 8.265, 15.783], [-8.858, 8.289, 15.808], [-4.39, 3.72, 15.278], [-7.444, 10.44, 15.472], [-8.765, 5.22, 14.797], [0.287, 5.222, 14.79], [-2.737, 1.748, 14.907], [-5.766, 8.629, 14.649], [-1.129, 10.093, 14.302], [1.897, 3.301, 14.32], [-5.7, 5.574, 14.126], [3.27, 5.531, 14.208], [-2.746, 4.857, 13.752], [-5.829, 11.636, 13.851], [-0.77, 0.499, 13.884], [-3.755, 7.283, 13.916], [-1.187, 7.642, 13.493], [-10.25, 7.605, 13.552], [1.354, 7.187, 13.466], [-7.682, 7.183, 13.46], [-3.498, 9.634, 12.897], [-0.486, 2.868, 12.92], [-4.922, 2.853, 12.807], [-8.019, 9.634, 12.861], [-3.858, 12.107, 12.274], [-0.769, 5.341, 12.255], [-7.219, 4.906, 12.171], [1.808, 4.906, 12.193], [3.287, 7.614, 11.855], [-5.735, 7.607, 11.837], [-4.639, 5.183, 11.794], [4.381, 5.188, 11.843], [-2.708, 6.938, 11.51], [-11.727, 6.942, 11.52], [-1.325, 9.168, 11.407], [1.735, 2.395, 11.444], [-2.664, 3.892, 10.842], [-5.728, 10.663, 10.842], [0.312, 7.279, 10.842], [-8.702, 7.279, 10.842], [-1.046, 1.991, 10.234], [-4.109, 8.762, 10.234], [-2.729, 11.002, 10.189], [0.335, 4.232, 10.189], [-5.611, 3.558, 9.853], [-8.675, 10.329, 9.853], [-6.757, 5.976, 9.799], [2.257, 5.976, 9.799], [-4.151, 6.239, 9.484], [4.862, 6.239, 9.484], [-4.619, 12.629, 9.426], [-1.555, 5.858, 9.426], [2.596, 8.317, 8.8], [-6.418, 8.317, 8.8], [-1.872, 8.34, 8.846], [1.192, 1.57, 8.846], [-3.726, 3.977, 8.15], [-6.789, 10.748, 8.15], [-4.187, 10.36, 8.166], [-1.124, 3.589, 8.166], [-8.678, 6.296, 7.784], [0.336, 6.296, 7.784], [-1.553, 10.703, 7.892], [1.511, 3.932, 7.892], [-5.612, 5.69, 7.456], [3.402, 5.69, 7.456], [-1.098, 1.095, 7.441], [-4.162, 7.866, 7.441], [0.352, 9.311, 6.953], [-8.661, 9.311, 6.953], [-5.584, 12.683, 6.923], [-2.52, 5.912, 6.923], [1.961, 7.46, 6.247], [-7.053, 7.46, 6.247], [-2.552, 2.793, 6.05], [-5.615, 9.564, 6.05], [-2.42, 9.091, 6.084], [0.644, 2.32, 6.084], [-3.617, 11.328, 5.814], [-0.553, 4.557, 5.814], [-7.057, 4.899, 5.5], [1.957, 4.899, 5.5], [-4.392, 4.437, 5.65], [-7.456, 11.208, 5.65], [-0.379, 15.502, 17.26], [-3.014, 12.589, 17.687], [-7.413, 10.804, 18.29], [-4.904, 15.168, 18.219], [-7.934, 15.219, 17.708], [-6.106, 19.408, 17.498], [-10.167, 16.712, 17.582], [-14.1, 14.104, 18.071], [-10.889, 18.66, 18.864], [-2.699, 9.984, 18.309], [-4.366, 7.829, 18.443], [-0.706, 13.276, 18.381], [-5.046, 10.256, 18.772], [-2.493, 15.068, 18.476], [-5.566, 12.736, 18.313], [-8.666, 12.907, 18.469], [-6.339, 17.148, 18.259], [-10.5, 14.435, 18.27], [-8.547, 18.44, 18.478], [-12.46, 15.871, 18.369], [-4.245, 8.939, 20.59], [-2.05, 13.586, 20.439], [-5.794, 11.631, 20.529], [-3.347, 16.314, 20.375], [-6.973, 14.108, 20.096], [-10.582, 11.866, 19.78], [-8.364, 16.615, 20.205], [-11.964, 14.162, 20.222], [-9.121, 19.976, 20.391], [-0.846, 11.168, 20.149], [0.476, 13.479, 20.53], [-3.326, 11.368, 20.338], [-6.765, 9.078, 20.235], [-4.497, 13.94, 20.388], [-8.251, 11.817, 20.558], [-5.842, 16.413, 20.502], [-9.439, 14.354, 20.466], [-12.973, 11.93, 20.285], [-10.891, 16.44, 20.202], [-13.867, 15.626, 20.418], [-0.265, 14.606, 22.456], [-3.853, 12.575, 22.456], [-7.441, 10.543, 22.456], [-5.078, 15.283, 22.456], [-8.666, 13.252, 22.456], [-6.304, 17.991, 22.456], [-9.892, 15.96, 22.456], [-13.479, 13.929, 22.456], [-11.117, 18.668, 22.456], [-2.627, 9.866, 22.456], [-3.808, 7.496, 22.456], [-1.446, 12.236, 22.456], [-5.034, 10.205, 22.456], [-2.672, 14.944, 22.456], [-6.26, 12.913, 22.456], [-9.847, 10.882, 22.456], [-7.485, 15.621, 22.456], [-11.073, 13.59, 22.456], [-8.711, 18.33, 22.456], [-12.298, 16.298, 22.456], [-4.421, 8.851, 24.511], [-2.059, 13.59, 24.511], [-5.647, 11.559, 24.511], [-3.285, 16.298, 24.511], [-6.872, 14.267, 24.511], [-10.46, 12.236, 24.511], [-8.098, 16.976, 24.511], [-11.686, 14.944, 24.511], [-9.323, 19.684, 24.511], [-0.834, 10.882, 24.511], [0.348, 13.252, 24.511], [-3.24, 11.22, 24.511], [-6.828, 9.189, 24.511], [-4.466, 13.929, 24.511], [-8.053, 11.897, 24.511], [-5.691, 16.637, 24.511], [-9.279, 14.606, 24.511], [-12.866, 12.574, 24.511], [-10.504, 17.314, 24.511], [-14.092, 15.283, 24.511]]}, "structure_relaxed_by_DFT": {"cell_angstrom": [[5.95, 6.771, 0.0], [-12.077, 6.771, 0.0], [0.0, 0.0, 30.011]], "elements": ["Ti", "Ti", "Ti", "Ti", "Si", "Si", "Ti", "Ti", "Ti", "Ti", "Si", "Si", "Ti", "Ti", "Si", "Si", "Ti", "Ti", "Ti", "Ti", "Si", "Si", "Ti", "Ti", "Ti", "Ti", "Si", "Si", "Ti", "Ti", "Si", "Si", "Ti", "Ti", "Ti", "Ti", "Si", "Si", "Ti", "Ti", "Ti", "Ti", "Si", "Si", "Ti", "Ti", "Si", "Si", "Ti", "Ti", "Ti", "Ti", "Si", "Si", "Ti", "Ti", "Ti", "Ti", "Si", "Si", "Ti", "Ti", "Si", "Si", "Ti", "Ti", "Ti", "Ti", "Si", "Si", "Ti", "Ti", "Ti", "Ti", "Si", "Si", "Ti", "Ti", "Si", "Si", "Ti", "Ti", "Ti", "Ti", "Si", "Si", "Ti", "Ti", "Ti", "Ti", "Si", "Si", "Ti", "Ti", "Si", "Si", "Zn", "Zn", "Zn", "Zn", "Zn", "Zn", "Zn", "Zn", "Zn", "Zn", "Cu", "Cu", "Cu", "Cu", "Cu", "Cu", "Cu", "Cu", "Cu", "Cu", "Zn", "Zn", "Zn", "Zn", "Zn", "Zn", "Zn", "Zn", "Zn", "Zn", "Cu", "Cu", "Cu", "Cu", "Cu", "Cu", "Cu", "Cu", "Cu", "Cu", "Zn", "Zn", "Zn", "Zn", "Zn", "Zn", "Zn", "Zn", "Zn", "Zn", "Cu", "Cu", "Cu", "Cu", "Cu", "Cu", "Cu", "Cu", "Cu", "Cu", "Zn", "Zn", "Zn", "Zn", "Zn", "Zn", "Zn", "Zn", "Zn", "Zn", "Cu", "Cu", "Cu", "Cu", "Cu", "Cu", "Cu", "Cu", "Cu", "Cu"], "positions_angstrom": [[-6.559, 4.244, 16.683], [2.283, 4.004, 16.877], [-1.784, 3.988, 16.17], [-4.854, 10.727, 16.295], [-6.911, 6.66, 15.988], [2.16, 6.525, 16.262], [-4.258, 6.168, 16.319], [4.765, 6.114, 16.262], [-2.745, 8.843, 15.824], [0.174, 2.074, 15.741], [-10.763, 6.474, 15.906], [-1.773, 6.475, 15.689], [0.222, 8.275, 15.764], [-8.873, 8.275, 15.768], [-4.398, 3.705, 15.23], [-7.452, 10.429, 15.468], [-8.781, 5.202, 14.769], [0.262, 5.202, 14.765], [-2.761, 1.731, 14.911], [-5.788, 8.643, 14.585], [-1.13, 10.098, 14.281], [1.876, 3.285, 14.299], [-5.7, 5.58, 14.096], [3.249, 5.506, 14.19], [-2.759, 4.875, 13.72], [-5.855, 11.619, 13.811], [-0.793, 0.485, 13.866], [-3.748, 7.3, 13.924], [-1.194, 7.639, 13.484], [-10.273, 7.588, 13.548], [1.347, 7.176, 13.463], [-7.701, 7.173, 13.45], [-3.508, 9.641, 12.884], [-0.507, 2.861, 12.911], [-4.936, 2.839, 12.779], [-8.038, 9.623, 12.841], [-3.863, 12.104, 12.268], [-0.772, 5.339, 12.252], [-7.224, 4.893, 12.161], [1.796, 4.894, 12.183], [3.289, 7.601, 11.854], [-5.729, 7.609, 11.845], [-4.646, 5.172, 11.779], [4.37, 5.174, 11.829], [-2.722, 6.932, 11.507], [-11.741, 6.933, 11.513], [-1.326, 9.157, 11.397], [1.73, 2.383, 11.437], [-2.664, 3.892, 10.842], [-5.728, 10.663, 10.842], [0.312, 7.279, 10.842], [-8.702, 7.279, 10.842], [-1.046, 1.991, 10.234], [-4.109, 8.762, 10.234], [-2.729, 11.002, 10.189], [0.335, 4.232, 10.189], [-5.611, 3.558, 9.853], [-8.675, 10.329, 9.853], [-6.757, 5.976, 9.799], [2.257, 5.976, 9.799], [-4.151, 6.239, 9.484], [4.862, 6.239, 9.484], [-4.619, 12.629, 9.426], [-1.555, 5.858, 9.426], [2.596, 8.317, 8.8], [-6.418, 8.317, 8.8], [-1.872, 8.34, 8.846], [1.192, 1.57, 8.846], [-3.726, 3.977, 8.15], [-6.789, 10.748, 8.15], [-4.187, 10.36, 8.166], [-1.124, 3.589, 8.166], [-8.678, 6.296, 7.784], [0.336, 6.296, 7.784], [-1.553, 10.703, 7.892], [1.511, 3.932, 7.892], [-5.612, 5.69, 7.456], [3.402, 5.69, 7.456], [-1.098, 1.095, 7.441], [-4.162, 7.866, 7.441], [0.352, 9.311, 6.953], [-8.661, 9.311, 6.953], [-5.584, 12.683, 6.923], [-2.52, 5.912, 6.923], [1.961, 7.46, 6.247], [-7.053, 7.46, 6.247], [-2.552, 2.793, 6.05], [-5.615, 9.564, 6.05], [-2.42, 9.091, 6.084], [0.644, 2.32, 6.084], [-3.617, 11.328, 5.814], [-0.553, 4.557, 5.814], [-7.057, 4.899, 5.5], [1.957, 4.899, 5.5], [-4.392, 4.437, 5.65], [-7.456, 11.208, 5.65], [-0.402, 15.512, 17.201], [-3.035, 12.549, 17.718], [-7.401, 10.816, 18.232], [-4.89, 15.174, 18.159], [-7.962, 15.252, 17.718], [-6.088, 19.42, 17.495], [-10.166, 16.74, 17.52], [-14.076, 14.091, 18.07], [-10.884, 18.676, 18.804], [-2.691, 9.984, 18.252], [-4.344, 7.872, 18.318], [-0.693, 13.278, 18.282], [-5.046, 10.261, 18.7], [-2.489, 15.065, 18.414], [-5.545, 12.735, 18.239], [-8.702, 12.892, 18.402], [-6.314, 17.155, 18.162], [-10.484, 14.479, 18.186], [-8.55, 18.415, 18.409], [-12.465, 15.878, 18.295], [-4.247, 8.928, 20.498], [-2.053, 13.564, 20.339], [-5.776, 11.645, 20.441], [-3.343, 16.342, 20.267], [-6.946, 14.113, 19.993], [-10.564, 11.926, 19.868], [-8.344, 16.656, 20.16], [-11.926, 14.207, 20.143], [-9.156, 19.954, 20.311], [-0.855, 11.134, 20.079], [0.449, 13.494, 20.421], [-3.325, 11.346, 20.266], [-6.773, 9.088, 20.158], [-4.466, 13.946, 20.285], [-8.208, 11.822, 20.465], [-5.832, 16.429, 20.402], [-9.393, 14.39, 20.364], [-12.961, 11.989, 20.171], [-10.866, 16.474, 20.094], [-13.879, 15.578, 20.342], [-0.264, 14.605, 22.341], [-3.851, 12.574, 22.341], [-7.439, 10.543, 22.341], [-5.077, 15.282, 22.341], [-8.664, 13.251, 22.341], [-6.302, 17.991, 22.341], [-9.89, 15.96, 22.341], [-13.478, 13.928, 22.341], [-11.115, 18.668, 22.341], [-2.626, 9.866, 22.341], [-3.807, 7.496, 22.341], [-1.445, 12.236, 22.341], [-5.032, 10.204, 22.341], [-2.67, 14.944, 22.341], [-6.258, 12.913, 22.341], [-9.846, 10.881, 22.341], [-7.483, 15.621, 22.341], [-11.071, 13.59, 22.341], [-8.709, 18.329, 22.341], [-12.296, 16.298, 22.341], [-4.42, 8.85, 24.396], [-2.058, 13.59, 24.396], [-5.645, 11.558, 24.396], [-3.283, 16.298, 24.396], [-6.871, 14.267, 24.396], [-10.458, 12.236, 24.396], [-8.096, 16.975, 24.396], [-11.684, 14.944, 24.396], [-9.322, 19.684, 24.396], [-0.832, 10.881, 24.396], [0.349, 13.251, 24.396], [-3.238, 11.22, 24.396], [-6.826, 9.189, 24.396], [-4.464, 13.928, 24.396], [-8.052, 11.897, 24.396], [-5.69, 16.636, 24.396], [-9.277, 14.605, 24.396], [-12.865, 12.574, 24.396], [-10.503, 17.314, 24.396], [-14.09, 15.282, 24.396]]}, "notes_on_the_results": {"warnings": ["The first layer's atoms have moved sideways against one another by 0.9 Å in rms, so that layer has turned or rearranged under the rest of the film, and the results are for that structure. In PET-MAD this placing takes 2.79 J/m² to part, against a median of 2.76 for all 16.", "The ceramic's top, from which the height is taken, is at its highest Ti, and 0.31 Å above the bare face's. Of the atoms in its outer 1 Å, 5 of 10 Ti have risen by 0.12 to 0.31 Å, 1 of 10 Ti has sunk by 0.22 Å and 2 of 4 Si have sunk by 0.21 to 0.23 Å. The rest have kept their heights within 0.1 Å."]}, "run_times": ["search of a film's placings with PET-MAD (176 atoms): 309 s on 16 vCPUs (Intel Xeon).", "r²SCAN+rVV10 relaxation of a slab, 6 runs (80 to 176 atoms): 41 to 2,002 s each on 16 vCPUs (AMD EPYC, Intel Xeon)."]}